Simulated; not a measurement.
{"formula": "Ge3F8", "space_group": "P2_1/c", "property": "Seebeck coefficient against doping and temperature", "of": {"carriers": "holes"}, "method": {"name": "Boltzmann equation at a constant relaxation time, on HSE06's bands with spin–orbit coupling, as our own script fitted them to its levels and r²SCAN's", "program": "The DFT code and BoltzTraP2 26.3.1", "known_error": "In our only tests with gaps over 1 eV in r²SCAN, on three oxides and TiCoSb, whose gaps reach 2.2 eV, it fell short of all 14 measured coefficients, typically by a third. Our checks add no k-points between the lines that a note describes, so a value can occasionally be off by several times what they show, above all where many bands cross near an edge, as in a supercell."}, "notes": ["Each mass is that of one parabolic band with as many holes and the same conductivity or Seebeck coefficient.", "The values without an axis are for grains of all orientations side by side. In so low a symmetry the axes are the conductivity's principal ones, which are found anew at each doping and temperature.", "While one sign of carrier conducts, the coefficient depends on how the relaxation time changes with energy, and not on its length. The second set of values has scattering in proportion to the density of states, which in doped crystals missed measurements by more, nearly always falling short, and sometimes had the wrong sign.", "Doping only moves the Fermi level in the static crystal's bands, which is crude at 10²¹ per cm³. Phonon drag and polarons are left out, and whether the crystal can be so doped or so heated isn't calculated.", "The remaining notes are on the crystal's structure and ground state.", "The gap of a halide in r²SCAN+rVV10 is typically 25 to 35% too narrow, by our tests."], "caution": "Some of these results are doubtful; see the notes after them.", "structure": {"cell": {"a": 4.86, "b": 5.038, "c": 12.606, "beta": 111.89}, "sites": [["Ge", "2a", 0, 0, 0], ["Ge", "4e", 0.3748, 0.0926, 0.3317], ["F", "4e", 0.0159, 0.5602, 0.3623], ["F", "4e", 0.219, 0.6952, 0.0584], ["F", "4e", 0.3317, 0.1867, 0.0375], ["F", "4e", 0.4127, 0.0799, 0.752]], "relaxed_in": "r²SCAN+rVV10", "starting_structure": "a calculated one from the Materials Project"}, "values": {"net_doping_per_cm3": [1e+18, 1e+19, 1e+20, 1e+21], "seebeck_coefficient_microvolt_per_K": {"300 K": [663, 465, 269, 94], "600 K": [741, 543, 345, 156], "900 K": [784, 586, 388, 194]}, "seebeck_coefficient_with_scattering_by_density_of_states_microvolt_per_K": {"300 K": [628, 429, 233, 52], "600 K": [700, 502, 304, 118], "900 K": [755, 557, 360, 173]}, "seebeck_coefficient_by_axis_microvolt_per_K": {"best conducting": {"300 K": [674, 476, 280, 112], "600 K": [767, 569, 372, 186], "900 K": [813, 615, 417, 223]}, "second": {"300 K": [651, 452, 255, 71], "600 K": [707, 509, 310, 111], "900 K": [734, 535, 336, 133]}, "third": {"300 K": [666, 468, 272, 84], "600 K": [718, 520, 321, 118], "900 K": [740, 542, 342, 138]}}, "conductivity_over_relaxation_time_1e18_per_ohm_m_s": {"300 K": [0.0095, 0.095, 0.94, 8.1], "600 K": [0.0075, 0.075, 0.74, 6.5], "900 K": [0.0061, 0.061, 0.6, 5.5]}, "conductivity_over_relaxation_time_by_axis_1e18_per_ohm_m_s": {"best conducting": {"300 K": [0.013, 0.13, 1.3, 13], "600 K": [0.012, 0.12, 1.2, 12], "900 K": [0.011, 0.11, 1.1, 11]}, "second": {"300 K": [0.012, 0.12, 1.2, 8.9], "600 K": [0.008, 0.08, 0.78, 6.1], "900 K": [0.0054, 0.053, 0.52, 4.2]}, "third": {"300 K": [0.003, 0.03, 0.3, 2.6], "600 K": [0.0022, 0.022, 0.22, 1.8], "900 K": [0.0015, 0.015, 0.15, 1.2]}}, "fermi_level_below_the_valence_band_top_eV": {"300 K": [-0.14, -0.08, -0.02, 0.08], "600 K": [-0.34, -0.22, -0.1, 0.05], "900 K": [-0.55, -0.37, -0.19, 0.0]}, "conductivity_mass_in_electron_masses": {"300 K": [3.0, 3.0, 3.0, 3.5], "600 K": [3.8, 3.8, 3.8, 4.3], "900 K": [4.6, 4.6, 4.7, 5.1]}, "seebeck_mass_in_electron_masses": {"300 K": [3.7, 3.7, 3.7, 3.3], "600 K": [3.4, 3.4, 3.4, 3.2], "900 K": [3.2, 3.2, 3.1, 3.0]}, "highest_power_factor_over_relaxation_time_1e10_W_per_m_K2_s": {"300 K": 8.8, "600 K": 16, "900 K": 21}, "doping_at_that_power_factor_per_cm3": {"300 K": 4e+20, "600 K": 8e+20, "900 K": 1e+21}, "seebeck_coefficient_at_that_power_factor_microvolt_per_K": {"300 K": 163, "600 K": 174, "900 K": 194}, "gap_of_these_bands_eV": 5.87}, "ground_state": {"method": "r²SCAN+rVV10", "program": "dft", "energy_above_hull_meV_per_atom": 0, "magnetic_order": "none"}, "notes_on_the_results": {"notes": ["The bands are r²SCAN's, corrected by a fit to HSE06's own levels at 38 k-points. Near the edges the fit misses a point that is left out of it by about 1 meV, on average.", "The bands have a gap of 5.87 eV, against a gap of 5.05 eV in r²SCAN with spin–orbit coupling.", "Within 0.3 eV of their top, the valence bands have maxima at the zone-boundary point k = (0.5, 0, 0) (one valley). Here k is in the reciprocal axes of the conventional cell. Valleys with a barrier of under 15 meV between them count as one. Where two bands cross, the interpolation can make the crossing look like a valley.", "The sums count the calculated bands' states within 1.2 eV of the band edges, with BoltzTraP2's limit on the Fermi function's argument (fd._FD_XMAX) set to 60. For the second set, our script finds the mean squared velocity at each energy in bins of 0.005 meV, on up to eight randomly shifted k-meshes.", "BoltzTraP2 interpolated the bands from 1,711 k-points that symmetry leaves distinct, and misses further points near the edges by about 1 meV. The crystal's lattice planes lie up to 11.7 Å apart, so each k-point near a band edge was put on a line of 16 across the zone, at right angles to those planes. As a check, the sums were repeated with lines of half as many, and with a Fourier series that is smoother from one line to the next, each time with other random shifts. That changes the given tables of Seebeck coefficients and conductivities by 3% or less, with a coefficient's size taken as at least 86 μV/K and at most 500.", "The highest power factor is sought among the dopings of 10¹⁷ to 10²¹ per cm³ that give the coefficient the carriers' own sign, and leave the Fermi level within 0.5 eV of the gap. At 900 K it is still rising at one of those limits."]}, "run_times": {"this_property": ["r²SCAN single point (22 atoms, 32 k-points): 11 s on 4 vCPUs (AMD EPYC).", "r²SCAN single point (22 atoms, 128 k-points): 10 s on 16 vCPUs (AMD EPYC).", "r²SCAN single point with band energies, 3 runs (22 atoms, 32 k-points): from 8 s (bands at 27 k-points) to 13 s (bands at 91 k-points) on 16 vCPUs (AMD EPYC), summing to 31 s.", "r²SCAN+SOC single point with band energies, 27 runs (22 atoms, 32 k-points): from 14 s (bands at 8 k-points) to 3.2 min (bands at 74 k-points) on 16 vCPUs, summing to 37 min.", "Gaussian-process model of a hybrid's correction to the bands, 3 runs: 1 to 2 s each on 4 vCPUs (AMD EPYC), summing to 4 s.", "HSE06+SOC single point with band energies, 4 runs (22 atoms, 18 k-points, light settings): from 1.7 min to 2.0 min (both of those: bands at 6 k-points) on 32 vCPUs (AMD EPYC), summing to 7.5 min.", "BoltzTraP2, band interpolation and Boltzmann transport, 3 runs (22 atoms, 9 bands): from 24 s (860 irreducible k-points) to 65 s (1,711 irreducible k-points) on 4 vCPUs (AMD EPYC), summing to 2.4 min.", "BoltzTraP2, band interpolation and search for valleys (22 atoms, 9 bands, 384 irreducible k-points): 5 s on 4 vCPUs (AMD EPYC).", "Together these used 14 vCPU-hours."]}}